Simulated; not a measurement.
{"formula": "LaYAgGa", "space_group": "F-43m", "property": "Bader charges", "method": {"name": "r²SCAN, with Bader's analysis of the density", "program": "our DFT code", "known_error": "In our tests on over 100 crystals, our DFT code's and VASP's mean charges of an element differed by 0.01 e in the median, and by about 0.3 e at most, in perchlorates, where our DFT code's match a calculation with all the electrons."}, "notes": ["A Bader charge is not an oxidation state: in a salt it's usually smaller, and in an alloy it also counts how the atoms share the space.", "Our own script averages the atoms' charges, and gives any maximum of the density on a bond between two like atoms of a non-metal or metalloid to those atoms.", "Electrons between the atoms, as in an electride, count as an atom's unless the density has a maximum there."], "values": {"mean_charges_e": {"La": 1.3, "Y": 1.56, "Ag": -1.24, "Ga": -1.61}, "mean_basin_volumes_Å3": {"La": 23.9, "Y": 18.3, "Ag": 29.1, "Ga": 31.4}}, "structure": {"cell": {"a": 7.43}, "sites": [["La", "4a", 0, 0, 0], ["Y", "4b", 0.5, 0.5, 0.5], ["Ag", "4c", 0.25, 0.25, 0.25], ["Ga", "4d", 0.75, 0.75, 0.75]], "relaxed_in": "r²SCAN", "starting_structure": "a calculated one from the Alexandria database"}, "ground_state": {"method": "r²SCAN", "program": "our DFT code", "energy_above_hull_meV_per_atom": 48, "magnetic_order": "none"}, "run_times": {"this_property": ["Our DFT code, r²SCAN single point with Bader charges (4 atoms, 13×13×13 k-mesh): 14 s on 4 vCPUs (AMD EPYC)."]}}